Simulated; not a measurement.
{"formula": "LaAu2O4", "space_group": "I4_1/a", "property": "effective masses", "method": {"name": "r²SCAN without spin–orbit coupling or phonons, as the bare bands' conductivity masses, averaged over each edge's carriers at 300 K", "program": "The DFT code and BoltzTraP2 26.3.1"}, "notes": ["A carrier's mass is the harmonic mean over directions.", "The distance to the next band is the least at one k-point, among the states within 0.1 eV of the edge.", "The masses are averaged over magnetic domains.", "Spin–orbit coupling on its heavy atoms can change the masses markedly.", "The moments are held in their order, which a real crystal may have lost at 300 K. Another order, even of nearly the same energy, can halve or double a heavy mass.", "Coordinates of k are in the reciprocal axes of the conventional cell.", "The remaining notes are on the crystal's structure and ground state.", "r²SCAN can choose the wrong magnetic order, or give one to a crystal that really has none."], "caution": "Some of these results are doubtful; see the notes after them.", "values": {"electron_mass_mₑ": 6.4, "electron_masses_by_direction_mₑ": {"in the ab plane": 6.8, "along c": 5.8}, "electron_density_of_states_mass_mₑ": 8.9, "effective_density_of_conduction_states_at_300_K_per_cm3": 6.7e+20, "conduction_bottom_at": "near k = (0.33, 0, 0.52)", "distance_to_the_next_conduction_band_of_its_spin_eV": 0.15, "hole_mass_mₑ": 8.6, "hole_masses_by_direction_mₑ": {"in the ab plane": 10, "along c": 6.6}, "hole_density_of_states_mass_mₑ": 11, "effective_density_of_valence_states_at_300_K_per_cm3": 9.4e+20, "valence_top_at": "zone-boundary point k = (0.5, 0, 0.5)", "distance_to_the_next_valence_band_of_its_spin_eV": 1.13}, "structure": {"origin_choice": 2, "cell": {"a": 6.181, "c": 10.34}, "sites": [["La", "4a", 0, 0.25, 0.125], ["Au", "8d", 0, 0, 0.5], ["O", "16f", 0.1539, 0.0516, 0.3233]], "relaxed_in": "r²SCAN", "starting_structure": "a calculated one from the Alexandria database"}, "ground_state": {"method": "r²SCAN", "program": "dft", "energy_above_hull_meV_per_atom": 56, "magnetic_order": "antiferromagnetic"}, "notes_on_the_results": {"notes": ["The gap of these bands, 0.74 eV, is well under HSE06's, 1.87, so their edges may be other states than the real ones, or have other shapes.", "The remaining notes are on the crystal's structure and ground state.", "In its magnetic order, a distortion strains the crystal by up to 2.1% and shifts atoms by up to 0.08 Å, which is averaged out in the structure that is given.", "Without a U, the gap in r²SCAN of a compound with moments on an open d shell can be several times too narrow."], "on_the_method": {"known_error": "We have no test on magnets or on bands as narrow as its electrons' and holes', whose masses depend strongly on the functional, and whose real carriers often hop as small polarons."}}, "run_times": {"this_property": ["r²SCAN single point with band energies, 6 runs (14 atoms, 192 k-points, spin-polarised): from 17 s (bands at 132 k-points) to 73 s (bands at 320 k-points) on 16 vCPUs, summing to 4.7 min.", "BoltzTraP2, band interpolation and Boltzmann transport (14 atoms, 6 bands, 654 irreducible k-points): 13 s on 4 vCPUs (Intel Xeon).", "Together these used 76 vCPU-minutes."]}}